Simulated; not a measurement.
{"formula": "Sr4InSn3", "space_group": "Pmm2", "property": "electric field gradients and quadrupole couplings", "method": {"name": "r²SCAN", "program": "dft", "known_error": "In our tests on 74 crystals, 83 quadrupole couplings of various elements lay typically 10% from the measured ones, and within 25% four times in five, though small ones can be far off."}, "notes": ["The gradients are for atoms at rest. Vzz is the tensor's principal value of largest size. A coupling is the size of eQVzz/h, for the isotope's tabulated quadrupole moment Q (Stone, IAEA, INDC(NDS)-0833, 2021). A site's number counts its element's sites in the structure's order.", "Spin–orbit coupling is left out, which can move the gradients at and beside In and Sn. In our tests it moved some heavy elements' by next to nothing, and Bi's in Bi₂Se₃ by over half."], "structure": {"cell": {"a": 4.613, "b": 5.039, "c": 12.139}, "sites": [["Sr", "1a", 0, 0, 0], ["Sr", "1b", 0, 0.5, 0.4984], ["Sr", "1c", 0.5, 0, 0.2717], ["Sr", "1d", 0.5, 0.5, 0.7703], ["In", "1a", 0, 0, 0.7112], ["Sn", "1b", 0, 0.5, 0.2117], ["Sn", "1c", 0.5, 0, 0.5579], ["Sn", "1d", 0.5, 0.5, 0.0586]], "relaxed_in": "r²SCAN", "starting_structure": "a guess, made by putting other elements into another crystal's structure, and relaxing or resizing it with learned potentials"}, "values": {"sites": {"Sr1": {"Vzz_1e21_V_per_m2": 1.35, "asymmetry": 0.39, "isotope": "87Sr", "quadrupole_coupling_size_MHz": 9.94, "highest_NQR_line_MHz": 1.64}, "Sr2": {"Vzz_1e21_V_per_m2": 1.79, "asymmetry": 0.76, "isotope": "87Sr", "quadrupole_coupling_size_MHz": 13.2, "highest_NQR_line_MHz": 2.09}, "Sr3": {"Vzz_1e21_V_per_m2": 1.5, "asymmetry": 0.37, "isotope": "87Sr", "quadrupole_coupling_size_MHz": 11.1, "highest_NQR_line_MHz": 1.82}, "Sr4": {"Vzz_1e21_V_per_m2": -2.91, "asymmetry": 0.01, "isotope": "87Sr", "quadrupole_coupling_size_MHz": 21.5, "highest_NQR_line_MHz": 3.58}, "In": {"Vzz_1e21_V_per_m2": 4.82, "asymmetry": 0.29, "Vzz_axis": "along a", "isotope": "115In", "quadrupole_coupling_size_MHz": 89.9, "highest_NQR_line_MHz": 14.9}, "Sn1": {"Vzz_1e21_V_per_m2": -19.2, "asymmetry": 0.64}, "Sn2": {"Vzz_1e21_V_per_m2": -8.24, "asymmetry": 0.68}, "Sn3": {"Vzz_1e21_V_per_m2": -19.5, "asymmetry": 0.6}}}, "ground_state": {"method": "r²SCAN", "program": "dft", "energy_above_hull_meV_per_atom": 0, "magnetic_order": "none"}, "notes_on_the_results": {"notes": ["By Löwdin's projections, In's p orbital along the axis of Vzz holds 0.65 electrons, and the two across it 0.86 each on average. These counts move charge from anions to cations, so they compare only between sites with like neighbours, and to about 0.03 electron. In our tests such counts followed large changes of a gradient, but not always those of about 10%.", "At Sr1, Sr2, Sr3, Sr4, Sn1, Sn2 and Sn3, a coarser mesh of k-points may change the gradient by up to a quarter, or by 0.04 × 10²¹ V/m² where it is small."]}, "run_times": {"this_property": ["r²SCAN single point with electric field gradients, 2 runs (8 atoms): 20 s (660 k-points) and 32 s (1,430 k-points) on 16 vCPUs (AMD EPYC).", "r²SCAN single point (8 atoms, 336 k-points): 52 s on 4 vCPUs (AMD EPYC).", "Together these used 17 vCPU-minutes."]}}